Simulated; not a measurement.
{"formula": "Na3MnTi2Te6", "space_group": "C2/m", "property": "electric field gradients and quadrupole couplings", "method": {"name": "r²SCAN+rVV10", "program": "dft", "known_error": "In our tests on 74 crystals, none a known magnet or with a U, 83 quadrupole couplings lay typically 10% from the measured ones, but small ones can be far off, and in four salts with nearly degenerate d orbitals Fe's Mössbauer splittings were mostly 1.6 to 3 times too large."}, "notes": ["The gradients are for atoms at rest. Vzz is the tensor's principal value of largest size. A coupling is the size of eQVzz/h, for the isotope's tabulated quadrupole moment Q (Stone, IAEA, INDC(NDS)-0833, 2021). A site's number counts its element's sites in the structure's order.", "Spin–orbit coupling is left out, which can move the gradients at and beside Te. In our tests it moved some heavy elements' by next to nothing, and Bi's in Bi₂Se₃ by over half.", "The gradients are those of the magnetic state, whose order, uneven filling of the orbitals or slight distortion can give a site a gradient or an asymmetry that the structure's symmetry forbids. Where it makes a site's atoms differ, the largest is given. An NQR line leaves out the hyperfine field of that order, which would split it.", "The remaining notes are on the crystal's structure and ground state.", "r²SCAN+rVV10 can choose the wrong magnetic order, or give one to a crystal that really has none."], "caution": "Some of these results are doubtful; see the notes after them.", "structure": {"cell": {"a": 7.13, "b": 12.207, "c": 7.768, "beta": 107.84}, "sites": [["Na", "2a", 0, 0, 0], ["Na", "4g", 0, 0.3275, 0], ["Mn", "2d", 0, 0.5, 0.5], ["Ti", "4h", 0, 0.1514, 0.5], ["Te", "4i", 0.2375, 0, 0.7284], ["Te", "8j", 0.2365, 0.3299, 0.7058]], "relaxed_in": "r²SCAN+rVV10", "starting_structure": "a calculated one from the Alexandria database"}, "values": {"sites": {"Na1": {"Vzz_1e21_V_per_m2": -0.34, "asymmetry": 0.43, "Vzz_axis": "towards a neighbouring Te", "isotope": "23Na", "quadrupole_coupling_size_MHz": 0.844, "highest_NQR_line_MHz": 0.434}, "Na2": {"Vzz_1e21_V_per_m2": -0.23, "asymmetry": 0.89, "Vzz_axis": "at 39° to its shortest bond (to Te)", "isotope": "23Na", "quadrupole_coupling_size_MHz": 0.575, "highest_NQR_line_MHz": 0.323}, "Mn": {"Vzz_1e21_V_per_m2": 2.51, "asymmetry": 0.08, "isotope": "55Mn", "quadrupole_coupling_size_MHz": 20.0, "highest_NQR_line_MHz": 6.0}, "Ti": {"Vzz_1e21_V_per_m2": 2.6, "asymmetry": 0.83, "isotope": "49Ti", "quadrupole_coupling_size_MHz": 15.6, "highest_NQR_line_MHz": 3.09}, "Te1": {"Vzz_1e21_V_per_m2": -3.87, "asymmetry": 0.22}, "Te2": {"Vzz_1e21_V_per_m2": -2.85, "asymmetry": 0.22}}}, "ground_state": {"method": "r²SCAN+rVV10", "program": "dft", "energy_above_hull_meV_per_atom": 19, "magnetic_order": "ferromagnetic", "kind_of_order_is_decided_in_this_method": false}, "notes_on_the_results": {"notes": ["Where the asymmetry is near 1, Vzz's sign and axis say little.", "The remaining notes are on the crystal's structure and ground state.", "The magnetic order is undecided, since the lowest states are too close to rank with confidence.", "Calculated moments can open a gap as narrow as this crystal's in one that is really a metal, as r²SCAN's do in TaSe₂, though a real gap may also be wider."]}, "run_times": {"this_property": ["r²SCAN+rVV10 single point with electric field gradients, 2 runs (12 atoms, spin-polarised): 62 s (294 k-points) and 2.3 min (648 k-points) on 16 vCPUs (Intel Xeon)."]}}